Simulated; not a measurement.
{"material": "amorphous SiO₂/largely crystalline HfO₂ with an oxide layer of 50% In and 50% La, at 10.9×10¹⁴ cations/cm²", "family": "thinner and thicker dipole layers between amorphous silica and largely crystalline hafnia", "design": {"dopant": "In", "codopant": "La", "share": 50, "cations": 12}, "added_cations_1e14_per_cm2": {"In": 5.44, "La": 5.44}, "method": "Learned potentials made this structure. NEP89 quenched the two films, and PET-MAD relaxed them, and then, with every mass set to 25 u, melted the middle of the stack at 5000 K, held it at 3200 K for 4.5 ps, cooled it to 1400 K in 9 ps and then to 100 K, and relaxed it. r²SCAN at 500 eV (PAW, Γ point, dipole correction) then relaxed it for up to 12 steps, towards 0.12 eV/Å. Atoms tagged 0 stayed where the potentials put them, and those tagged 2 moved as one body. The undoped stacks' and crystalline oxides' values were calculated beforehand in the DFT code, with the same PAW files. A threshold shift is the vacuum step of a blank, which is the same stack with a layer of HfO₂, less this stack's. The blank's layer has as many cations as this one. What HSE06 adds to the blank is taken from a blank with eight. No cell was tested for whether bonds still join the silica to the hafnia.", "check_against_measurements": "At this dose the method failed its check. With La, Al and Y, mean shifts from the blank were 0.37 V off, where predicting no shift gives 0.29, though the three came out in the measured order. From the stack with no layer, which wasn't the check's zero, they were 0.20 V off. The measured values were interpolated or scaled from other doses, and the other elements and quantities are unchecked at this one. No measured shift was compared for In. Measured with La alone, in other stacks: −55 mV for each 10¹⁴/cm² (Suarez-Segovia et al., IEEE Electron Device Letters), and −0.35 V from a cap of unknown dose (Sato et al., VLSI Symposium 2008).", "limits": "There is no silicon channel, gate metal or fixed charge, and the layer was put at the interface by hand. The potentials have no explicit long-range electrostatics. PET-MAD's energies favour large dipoles more than r²SCAN's do, so it probably exaggerates differences between layers. The slab's free faces can set its gap. The melt's height is fixed by an assumed volume for each oxide, which the added thickness mostly repeats.", "note": "This is one small glass. Its step scatters from glass to glass by 0.6 to 1.2 V, depending on the layer, so only the mean of many is a prediction. A state's shares are as the DFT code divides it among the atoms, and another division would give other shares.", "zero_of_the_shifts": "The blank only adds HfO₂ to HfO₂, which should shift nothing, yet its vacuum step lies 0.41 ± 0.05 V from that of the stack with no layer, for an unknown cause. So the zero of these shifts is unsure by about that much, and those from the blank were mostly more negative than the measured ones.", "threshold_shift_of_all_cells_V": {"mean": -0.712, "standard_error": 0.066, "cells": 126, "mean_from_the_stack_with_no_layer": -0.309}, "r2SCAN": {"vacuum_step_hafnia_less_silica_eV": -2.437, "slab_gap_eV": 3.309, "highest_filled_state_shares": {"O": 0.94, "Si": 0.0, "Hf": 0.01, "In": 0.02, "La": 0.03}, "lowest_empty_state_shares": {"O": 0.57, "Si": 0.02, "Hf": 0.03, "In": 0.34, "La": 0.05}, "threshold_shift_V": 0.984, "largest_force_left_eV_per_angstrom": 0.088, "dopants": {"In": {"effective_coordination_number": 4.72, "oxygen_bond_angstrom": 2.128, "share_of_its_oxygens_on_Si": 0.4, "share_of_its_oxygens_on_Hf": 0.4}, "La": {"effective_coordination_number": 5.54, "oxygen_bond_angstrom": 2.462, "share_of_its_oxygens_on_Si": 0.45, "share_of_its_oxygens_on_Hf": 0.45}}, "Si_O_Si_bridges": 40, "oxygens_on_one_Si": 16, "O_O_bonds": 0}, "structure_from_the_learned_potentials": {"cell_angstrom": [10.5, 10.5, 31.0], "elements": "O Si O Si O O Si Si O Si O Si O O O O Si O O O O Si Si O O O Si O O O O O Si O O O O Si O O O O Si O O Si Si Si O O O Si O O Si O O O O O O Si Si O O O O O Si Si Si Si O O O O O Hf O Hf O Hf O O O O Hf O O O Hf O O O Hf Hf O O O O O Hf O O O Hf O O O O O Hf Hf Hf Hf Hf Hf O O Hf O O O O Hf Hf O Hf O O Hf O Hf O O O O Hf Hf Hf O O O O O O O O O O In La O O La La In La O La O In O O In O O In La O O In O O", "tags": "110001111000001110101000011001101010100010010100000011001001111111111100121211121111221212211211111221221222122112122122212212122222111122121211111111111111111111111111111111", "positions_angstrom": [[0.401, 7.529, 12.503], [5.533, 0.756, 13.46], [5.775, 4.204, 5.716], [0.482, 7.724, 6.36], [7.397, 4.171, 7.726], [2.868, 3.657, 10.11], [5.76, 0.827, 10.286], [6.564, 8.479, 14.316], [9.777, 1.14, 12.716], [7.151, 4.893, 6.279], [1.87, 5.605, 8.595], [2.647, 4.184, 8.605], [4.549, 8.046, 6.617], [10.038, 4.964, 7.591], [6.481, 2.289, 9.758], [10.064, 5.514, 14.09], [5.961, 6.948, 10.078], [0.224, 9.252, 5.815], [7.431, 7.725, 9.991], [6.677, 8.81, 7.73], [5.61, 1.228, 11.864], [1.114, 0.074, 6.268], [10.056, 5.0, 5.96], [2.691, 8.866, 8.521], [0.391, 0.531, 7.636], [1.508, 1.76, 11.381], [2.336, 3.165, 11.562], [0.072, 7.45, 7.935], [1.223, 1.496, 5.487], [10.067, 5.908, 10.007], [1.776, 9.583, 13.273], [8.544, 4.627, 5.455], [3.601, 9.093, 9.902], [0.797, 4.043, 5.479], [4.062, 0.289, 13.963], [3.434, 2.932, 5.771], [6.908, 10.269, 9.964], [5.918, 7.465, 7.248], [4.088, 4.281, 7.87], [10.306, 6.548, 5.477], [3.027, 8.817, 15.458], [8.363, 1.619, 7.821], [0.286, 5.98, 8.616], [9.797, 1.289, 9.925], [2.669, 10.062, 6.321], [8.981, 4.238, 14.088], [9.507, 0.617, 8.443], [7.537, 9.067, 9.076], [5.611, 6.534, 8.541], [2.092, 7.518, 6.308], [8.942, 9.605, 8.548], [4.738, 3.371, 6.673], [8.626, 4.158, 12.479], [0.305, 9.835, 11.137], [7.131, 2.637, 8.211], [1.788, 3.089, 7.733], [5.685, 1.005, 17.261], [5.706, 2.26, 7.444], [6.842, 6.506, 6.311], [6.998, 8.711, 15.87], [4.306, 0.127, 9.877], [1.234, 8.819, 11.959], [3.941, 7.429, 15.409], [5.932, 5.724, 11.105], [2.984, 6.096, 15.276], [4.855, 8.142, 10.28], [5.102, 7.7, 14.292], [2.558, 8.636, 11.053], [2.675, 10.117, 14.472], [0.072, 0.938, 11.329], [1.808, 2.898, 6.095], [3.081, 8.616, 6.955], [0.215, 0.576, 19.909], [2.006, 9.164, 25.541], [9.026, 0.416, 21.903], [5.507, 9.162, 25.537], [5.483, 0.366, 21.869], [0.058, 6.879, 21.382], [6.23, 8.732, 18.598], [3.758, 2.764, 25.103], [1.493, 3.007, 16.742], [3.719, 1.797, 21.475], [7.228, 3.014, 19.761], [8.796, 8.103, 21.293], [3.76, 4.234, 23.712], [7.259, 4.233, 23.721], [1.888, 4.609, 19.71], [2.015, 6.721, 25.485], [0.571, 8.473, 20.206], [0.256, 4.237, 23.724], [7.256, 2.76, 25.107], [9.314, 6.891, 16.477], [5.732, 8.103, 21.345], [9.006, 6.72, 25.492], [3.946, 6.873, 21.375], [0.297, 1.944, 21.371], [2.008, 0.421, 21.851], [7.298, 0.202, 19.981], [1.982, 5.97, 21.617], [2.01, 3.912, 25.533], [7.261, 1.508, 23.521], [5.387, 9.655, 20.093], [3.765, 6.762, 23.526], [0.249, 1.511, 23.526], [1.97, 5.704, 18.022], [5.51, 5.351, 24.009], [0.254, 9.482, 23.727], [7.26, 6.76, 23.53], [5.553, 5.601, 21.89], [3.755, 9.482, 23.72], [9.005, 3.911, 25.541], [8.919, 4.25, 19.843], [3.787, 5.16, 17.279], [3.758, 8.013, 25.113], [2.009, 9.904, 19.957], [0.256, 8.015, 25.12], [9.007, 5.352, 24.016], [3.481, 8.567, 20.388], [5.508, 1.468, 25.473], [7.257, 8.012, 25.117], [3.756, 1.507, 23.521], [8.983, 5.579, 21.903], [7.259, 9.48, 23.722], [5.508, 6.718, 25.486], [9.18, 9.74, 20.168], [0.255, 2.764, 25.111], [5.361, 2.881, 21.423], [5.508, 0.096, 24.004], [0.259, 6.763, 23.535], [9.005, 9.163, 25.545], [2.005, 0.099, 24.009], [5.504, 3.91, 25.533], [7.256, 6.781, 21.462], [7.545, 4.441, 14.801], [6.073, 2.089, 14.165], [10.476, 5.748, 19.796], [2.005, 1.472, 25.477], [9.005, 0.1, 24.01], [7.236, 1.735, 21.36], [2.01, 5.353, 24.011], [4.669, 7.006, 16.809], [9.003, 1.469, 25.484], [9.021, 2.907, 21.477], [2.116, 3.04, 21.362], [3.561, 3.186, 12.636], [8.763, 1.223, 16.425], [9.94, 3.076, 14.795], [7.417, 5.794, 19.744], [3.939, 5.715, 19.794], [1.312, 4.23, 12.26], [5.523, 4.276, 19.839], [6.59, 2.968, 16.395], [4.028, 3.582, 16.041], [1.968, 9.978, 18.029], [0.509, 8.049, 17.327], [3.243, 1.512, 17.341], [9.523, 7.55, 14.43], [2.071, 3.906, 14.596], [1.836, 0.812, 15.189], [6.126, 3.854, 12.353], [7.67, 7.575, 13.593], [10.264, 5.545, 11.915], [6.467, 9.947, 13.614], [8.995, 9.174, 18.266], [10.106, 0.722, 14.699], [0.279, 3.242, 19.589], [3.414, 3.466, 18.843], [7.342, 10.213, 17.318], [7.19, 6.795, 17.427], [3.809, 0.626, 19.788], [10.296, 9.239, 15.324], [10.037, 2.86, 17.041], [5.748, 4.779, 17.794], [8.66, 4.09, 17.832]]}, "structure_after_r2SCAN": {"cell_angstrom": [10.5, 10.5, 31.0], "elements": "O Si O Si O O Si Si O Si O Si O O O O Si O O O O Si Si O O O Si O O O O O Si O O O O Si O O O O Si O O Si Si Si O O O Si O O Si O O O O O O Si Si O O O O O Si Si Si Si O O O O O Hf O Hf O Hf O O O O Hf O O O Hf O O O Hf Hf O O O O O Hf O O O Hf O O O O O Hf Hf Hf Hf Hf Hf O O Hf O O O O Hf Hf O Hf O O Hf O Hf O O O O Hf Hf Hf O O O O O O O O O O In La O O La La In La O La O In O O In O O In La O O In O O", "tags": "110001111000001110101000011001101010100010010100000011001001111111111100121211121111221212211211111221221222122112122122212212122222111122121211111111111111111111111111111111", "positions_angstrom": [[0.517, 7.793, 12.563], [5.569, 1.016, 13.409], [5.775, 4.204, 5.716], [0.482, 7.724, 6.36], [7.397, 4.171, 7.726], [2.918, 3.667, 10.1], [5.758, 0.866, 10.251], [6.642, 8.834, 14.258], [9.656, 1.304, 12.66], [7.151, 4.893, 6.279], [1.87, 5.605, 8.595], [2.647, 4.184, 8.605], [4.549, 8.046, 6.617], [10.038, 4.964, 7.591], [6.515, 2.33, 9.756], [10.154, 5.802, 14.054], [5.945, 6.996, 10.064], [0.224, 9.252, 5.815], [7.426, 7.742, 10.002], [6.677, 8.81, 7.73], [5.533, 1.358, 11.789], [1.114, 0.074, 6.268], [10.056, 5.0, 5.96], [2.691, 8.866, 8.521], [0.391, 0.531, 7.636], [1.4, 1.942, 11.373], [2.313, 3.282, 11.551], [0.072, 7.45, 7.935], [1.223, 1.496, 5.487], [10.03, 5.931, 9.99], [1.859, 9.975, 13.195], [8.544, 4.627, 5.455], [3.616, 9.16, 9.867], [0.797, 4.043, 5.479], [4.161, 0.559, 14.061], [3.434, 2.932, 5.771], [6.902, 10.294, 9.954], [5.918, 7.465, 7.248], [4.088, 4.281, 7.87], [10.306, 6.548, 5.477], [2.986, 9.127, 15.412], [8.363, 1.619, 7.821], [0.286, 5.98, 8.616], [9.742, 1.37, 9.889], [2.669, 10.062, 6.321], [9.125, 4.499, 14.022], [9.507, 0.617, 8.443], [7.537, 9.067, 9.076], [5.611, 6.534, 8.541], [2.092, 7.518, 6.308], [8.942, 9.605, 8.548], [4.738, 3.371, 6.673], [8.776, 4.373, 12.422], [0.312, 10.001, 11.125], [7.131, 2.637, 8.211], [1.788, 3.089, 7.733], [5.752, 1.456, 17.238], [5.706, 2.26, 7.444], [6.842, 6.506, 6.311], [7.043, 9.167, 15.804], [4.319, 0.185, 9.8], [1.308, 9.083, 11.97], [3.997, 7.814, 15.334], [5.91, 5.797, 11.112], [3.133, 6.427, 15.162], [4.852, 8.194, 10.25], [5.153, 8.115, 14.233], [2.602, 8.802, 11.067], [2.705, 10.459, 14.452], [0.001, 1.09, 11.306], [1.808, 2.898, 6.095], [3.081, 8.616, 6.955], [0.312, 1.232, 19.796], [2.094, 9.883, 25.444], [9.125, 1.086, 21.805], [5.595, 9.881, 25.44], [5.564, 1.032, 21.763], [0.136, 7.523, 21.283], [6.313, 9.274, 18.54], [3.846, 3.483, 25.006], [1.6, 3.499, 16.688], [3.814, 2.459, 21.359], [7.311, 3.631, 19.679], [8.883, 8.76, 21.2], [3.848, 4.953, 23.615], [7.347, 4.952, 23.624], [1.996, 5.254, 19.639], [2.104, 7.44, 25.388], [0.668, 9.127, 20.164], [0.344, 4.956, 23.627], [7.344, 3.479, 25.01], [9.391, 7.318, 16.464], [5.824, 8.764, 21.248], [9.094, 7.439, 25.395], [4.036, 7.536, 21.29], [0.398, 2.606, 21.268], [2.095, 1.098, 21.763], [7.394, 0.814, 19.891], [2.061, 6.644, 21.554], [2.098, 4.632, 25.436], [7.349, 2.227, 23.424], [5.479, 10.289, 19.973], [3.853, 7.481, 23.43], [0.337, 2.23, 23.429], [2.077, 6.274, 17.918], [5.598, 6.07, 23.912], [0.342, 10.201, 23.63], [7.348, 7.479, 23.433], [5.655, 6.278, 21.81], [3.843, 10.201, 23.623], [9.093, 4.63, 25.444], [9.024, 4.855, 19.714], [3.846, 5.574, 17.147], [3.846, 8.732, 25.016], [2.098, 10.538, 19.877], [0.344, 8.735, 25.023], [9.095, 6.071, 23.92], [3.57, 9.211, 20.304], [5.596, 2.187, 25.376], [7.345, 8.731, 25.02], [3.844, 2.226, 23.424], [9.064, 6.254, 21.82], [7.347, 10.199, 23.626], [5.596, 7.437, 25.389], [9.286, 10.38, 20.07], [0.343, 3.483, 25.014], [5.452, 3.543, 21.349], [5.596, 0.815, 23.907], [0.347, 7.482, 23.438], [9.093, 9.882, 25.448], [2.093, 0.818, 23.913], [5.592, 4.629, 25.436], [7.349, 7.443, 21.354], [7.719, 4.696, 14.763], [6.162, 2.369, 14.039], [10.559, 6.406, 19.684], [2.093, 2.191, 25.38], [9.093, 0.819, 23.914], [7.334, 2.366, 21.257], [2.098, 6.072, 23.914], [4.708, 7.46, 16.754], [9.091, 2.188, 25.387], [9.113, 3.565, 21.374], [2.222, 3.706, 21.297], [3.469, 3.219, 12.68], [8.829, 1.658, 16.374], [10.115, 3.348, 14.687], [7.499, 6.399, 19.652], [4.008, 6.316, 19.768], [1.386, 4.482, 12.166], [5.615, 4.913, 19.761], [6.632, 3.401, 16.329], [4.163, 3.95, 15.966], [2.037, 10.5, 17.959], [0.595, 8.53, 17.304], [3.32, 1.972, 17.232], [9.62, 7.858, 14.412], [2.202, 4.237, 14.462], [1.885, 1.172, 15.152], [6.449, 3.875, 12.109], [7.743, 7.863, 13.621], [10.386, 5.848, 11.899], [6.566, 10.251, 13.478], [9.093, 9.713, 18.218], [10.153, 1.07, 14.643], [0.394, 3.888, 19.542], [3.49, 4.068, 18.766], [7.426, 10.679, 17.232], [7.235, 7.282, 17.339], [3.875, 1.262, 19.677], [10.364, 9.602, 15.253], [10.136, 3.288, 16.939], [5.817, 5.272, 17.691], [8.792, 4.565, 17.737]]}, "run_times": ["melt and quench of 2 cells with the learned potential PET-MAD, 64 runs (174 atoms): 2,218 to 4,965 s each on 4 vCPUs (AMD EPYC, Intel Xeon).", "r²SCAN relaxation, 128 runs (174 atoms): 149 to 1,180 s each on 16 vCPUs (AMD EPYC, Intel Xeon).", "HSE06 single point, 4 runs (174 atoms): 470 to 795 s each on 16 vCPUs (AMD EPYC, Intel Xeon)."]}